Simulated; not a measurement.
{"formula": "CeYAs2", "space_group": "R-3m", "property": "magnetic ground state among collinear orders", "method": {"name": "r²SCAN+rVV10", "program": "dft", "known_error": "On compounds of Ce, Yb and the actinides in our tests, it told rightly whether a magnet has a net moment or is an antiferromagnet in 29 of 41, and gave moments to 30 of 43 that have no magnetic order. Its competing phases and elements may have used any of our builds. Put on one zero, their energies agreed within 0.13 meV per atom in nine of ten, but about one magnetic run in fifty ended in another state."}, "notes": ["The moments are spins alone, and a site's is that within a sphere whose radius is about 0.4 of its atom's shortest bond.", "The polarisation is averaged over about 0.1 eV.", "r²SCAN leaves the 4f electron of trivalent Ce at the Fermi level, which can make an insulator a metal. A partly filled 4f shell has several states in r²SCAN, and a calculation can end in one that is up to 0.1 eV per atom above the lowest.", "r²SCAN+rVV10 can give a metal moments that are too large, or that the real one lacks, and can choose the wrong order.", "The moment on Ce is the spin alone, without the orbital moment, which opposes the spin and is usually larger."], "caution": "Some of these results are doubtful; see the notes after them.", "values": {"magnetic_order": "ferromagnetic", "kind_of_order_is_decided_in_this_method": false, "net_moment_μB_per_formula_unit": 0.89, "magnetisation_T": 0.1, "site_moments_μB": {"Ce": 0.89}, "spin_polarisation_at_fermi_level_percent": 85, "list_of_orders": [{"order": "spins opposed in none of the Ce–Ce pairs at 4.19 Å and half at 7.26 Å", "energy_meV_per_magnetic_atom": -0.7}, {"order": "parallel spins", "energy_meV_per_magnetic_atom": 0}, {"order": "spins opposed in 2/3 of the Ce–Ce pairs at 4.19 Å and half at 7.26 Å", "energy_meV_per_magnetic_atom": 1.6}, {"order": "spins opposed in 2/3 of the Ce–Ce pairs at 4.19 Å and 2/3 at 7.26 Å", "energy_meV_per_magnetic_atom": 2.3}]}, "structure": {"cell": {"a": 4.191, "c": 20.51}, "sites": [["Ce", "3a", 0, 0, 0], ["Y", "3b", 0, 0, 0.5], ["As", "6c", 0, 0, 0.2473]], "relaxed_in": "r²SCAN+rVV10", "starting_structure": "a calculated one from the Open Quantum Materials Database"}, "ground_state": {"method": "r²SCAN+rVV10", "program": "dft", "energy_above_hull_meV_per_atom": 2}, "notes_on_the_results": {"notes": ["By their coarse meshes of k-points, the list's energies can be several meV off.", "The magnetic order is undecided, since the lowest states are too close to rank with confidence. One of them has opposed spins and no net moment, and the values are for another.", "No state is clearly lower than this one, of those found from six collinear starts. The list's distances and energies, per Ce, are from rougher runs with fewer k-points, on the structure relaxed from parallel spins. With the full k-points, and relaxed only where that promised a gain, the best other state lies 0.1 meV per Ce lower. That is so slight that parallel spins are shown by convention. The list leaves out the state without moments, which lies at +302."]}}